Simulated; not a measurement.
{"property": "adsorption energy", "adsorbate": "HNMe2", "adsorbate_name": "dimethylamine", "adsorbate_formula": "C2H7N", "surface": "bare RuAl(110)", "series": ["Adsorption of ammonia and the methylamines on bare RuAl(110), changing the number of methyl groups", "Adsorption of the secondary amines on bare RuAl(110), changing the alkyl groups", "Adsorption of HNMe2 on bare silicides and aluminides, changing the compound"], "definition": "The energy of the slab with one adsorbate, less those of the relaxed clean slab and the free adsorbate, so that a negative one means binding. It has no zero-point, thermal or spin–orbit term.", "method": "Plane-wave PAW DFT, with a dipole correction and Gaussian smearing of 0.2 eV, extrapolated to none. r²SCAN+rVV10 relaxed the slabs at a cutoff of 570 eV with a shifted 2×2 mesh, and their energies are single points with a Γ-centred 3×3 mesh. rev-vdW-DF2 and vdW-DF2 each relaxed the lowest structure and its references again, with no search of its own (so a looser form may be lower in it) and with the slab scaled to its own lattice, at 510 eV (570 for vdW-DF2). The free adsorbate is in a box, at Γ with 0.01 eV of smearing, relaxed from a conformer that the learned potential OrbMol chose. The DFT code's cutoffs are the middle of a smooth edge, and its single points have its search for lower electronic states. The slab's runs have no spin, though r²SCAN+rVV10 would lower the clean one's free energy at this smearing by 0.04 eV by making it magnetic, which is probably an artefact.", "slab": "The slab was cut from the bulk crystal, with 4 atomic layers. The lowest 2 are held at the bulk's places. Its cell has 32 Ru and 32 Al, and one adsorbate on one side, which is 1.00 per nm².", "search": "The learned potential PET-MAD with D3 and another learned potential proposed poses from 240 starts and 48 further moves. DFT took a few steps in 10 trials, and went on to relax 4. The search was for the whole molecule, and didn't look for its reactions, whose products may lie much lower. Starts were put in contact, so a barrier may lie between the gas and a structure here.", "known_errors": "Against 16 measured energies of NH₃ and small organic molecules on Cu, Ag, Au and Pt, r²SCAN+rVV10 failed our check. It missed them by 0.22 eV on average (31% of their mean), always binding too strongly, and changes between like cases by 0.22 eV (42%). The other methods' errors in the energies were 11% in rev-vdW-DF2, 34% in vdW-DF2 and 55% in RPBE (4 cases). Against the RPA on its own structures, on Cu, Ru, Mo and TiN, r²SCAN+rVV10 bound molecules more strongly by 0.42 eV on average (44%, in 38 cases), and atoms and radicals by 0.45 eV (12%, in 17). rev-vdW-DF2 did so by 21% and 13%. In 70 random cases, two searches that were at least as thorough as this one differed by over 0.05 eV in five (by up to 1.2 eV, or about 50%), and in a sixth only one of them found a minimum with the molecule whole. So a lower structure is missed in a few per cent or more. In 25 cases, 1.3 to 2 times the area moved the energy by 0.02 eV on average (1%), and 0.19 at most. On ten metallic faces two more held layers moved CO's and O's energies by 0.06 eV on average (2%), and by 0.13 at most.", "adsorption_energy_eV": {"r²SCAN+rVV10": -1.41, "rev-vdW-DF2": -1.28, "vdW-DF2": -0.94}, "agreement": "The 3 functionals agree on the sign. They span 0.47 eV, or 33% of r²SCAN+rVV10's value.", "log10_of_the_desorption_rate_per_s": {"about": "Only an estimate, which takes the binding energy for the barrier. Its prefactor of 1e16 per second is assumed, and could be off by two or three powers of ten. Each 0.1 eV of error in the energy is about another, and r²SCAN+rVV10 mostly binds too strongly, so the true rate is probably higher, and may lie outside the range. A reaction may come first.", "150 °C": {"r²SCAN+rVV10": -1, "range_over_the_functionals": [-1, 5]}, "300 °C": {"r²SCAN+rVV10": 4, "range_over_the_functionals": [4, 8]}}, "in_r²SCAN+rVV10": {"geometry": {"about": "A bond here is a distance within 0.4 Å of the sum of two covalent radii, or 0.3 Å with H.", "binding": "Its N is bonded to 1 Ru of the surface.", "bonds_to_the_surface": {"adsorbate N (which had bonds to 2 C and 1 H) to surface Ru": {"ang": [2.25], "bond_index_ICOBI": [0.31]}}, "height_of_its_lowest_N_over_the_outermost_Al_and_Ru_ang": 2.41, "its_most_changed_bonds_free_and_adsorbed_ang": {"C–N": [[1.452, 1.475], [1.452, 1.475]]}, "angles_free_and_adsorbed_deg": {"at its bonded N": [[109.4, 109.4, 112.1], [107.2, 107.2, 109.7]]}, "largest_move_in_the_slab_but_for_H_ang": {"Ru": 0.16}, "shortest_distance_to_its_periodic_images_ang": 7.31}, "parts_of_the_energy_eV": {"straining_the_slab": 0.08, "straining_the_adsorbate": 0.03, "joining_the_two_in_those_shapes": -1.52}, "rVV10's_term_within_the_whole_eV": -0.32, "bader_charges_e": {"net_on_the_adsorbate's_atoms": 0.08, "at_its_closest_bonds_before_and_after": {"adsorbate N (which had bonds to 2 C and 1 H)": [-1.03, -1.03], "surface Ru": [-1.84, -1.54]}}, "dipole_of_the_free_adsorbate_debye": 0.97, "work_function_clean_and_covered_eV": [4.82, 3.84], "d_band_centre_of_the_clean_site_from_the_fermi_level_eV": {"Ru": -0.92}, "other_relaxed_structures": [{"binding": "Its N is bonded to 1 Ru of the surface.", "closest_bonds": ["adsorbate N (which had bonds to 2 C and 1 H) to surface Ru, 2.26 Å"], "energy_from_the_same_zero_eV": -1.37}, {"binding": "Its N is bonded to 1 Al of the surface.", "closest_bonds": ["adsorbate N (which had bonds to 2 C and 1 H) to surface Al, 2.15 Å"], "energy_from_the_same_zero_eV": -0.99}], "structure": {"about": "In Å, from the slab's nearest atom, with z along the outward normal.", "cell_ang": [[11.907, 0.0, 0.0], [-5.954, 8.42, 0.0], [0.0, 0.0, 27.0]], "adsorbate": ["C -1.18 0.45 2.94", "N 0.01 -0.09 2.25", "C 1.23 0.38 2.93", "H -2.08 0.03 2.49", "H -1.15 0.22 4.01", "H -1.20 1.53 2.81", "H -0.02 -1.10 2.35", "H 2.11 -0.08 2.46", "H 1.21 0.14 3.99", "H 1.31 1.46 2.81"], "nearest_atoms_of_the_slab": ["Ru 0.00 0.00 0.00", "Ru 3.00 -0.01 -0.18", "Ru -3.00 0.00 -0.18", "Al -1.49 2.10 -0.18", "Al 1.49 2.10 -0.19", "Al -1.50 -2.10 -0.19", "Al 1.49 -2.11 -0.19", "Ru -0.01 -4.21 -0.17", "Al 4.47 -2.11 -0.16", "Al -4.47 2.11 -0.16"]}}, "as_the_other_functionals_relaxed_it": {"rev-vdW-DF2": {"lattice_longer_by_percent": 0.5, "bond_from_its_N_to_Ru_ang": 2.27}, "vdW-DF2": {"lattice_longer_by_percent": 2.7, "bond_from_its_N_to_Ru_ang": 2.4}}, "orbital_levels_from_the_vacuum_eV": {"about": "An empty level within 1.2 eV of the vacuum is left out.", "r²SCAN+rVV10": {"free_adsorbate": {"highest_filled": -5.28}}}, "runs_below": "They are those on the slab with its adsorbate, and any that ran out of memory. The references' had like inputs, and are left out with their warnings. The first steps were stopped after six on purpose, which the DFT code can call a failure.", "run_times": ["relaxations with a learned potential, and not DFT (74 atoms): 27 s on one shared H100.", "search for poses with the learned potential PET-MAD-S 1.6.0 and D3 (74 atoms): 626 s on 16 vCPUs (AMD EPYC).", "r²SCAN+rVV10 first steps from several poses in the DFT code, 3 runs (74 atoms): 502 to 1,176 s each on 8 vCPUs (AMD EPYC, Intel Xeon).", "r²SCAN+rVV10 relaxation, 3 runs (74 atoms): 40 to 541 s each on 8 vCPUs (AMD EPYC, Intel Xeon).", "r²SCAN+rVV10 single point, 3 runs (74 atoms): 231 to 541 s each on 8 vCPUs (AMD EPYC, Intel Xeon).", "rev-vdW-DF2 relaxation (74 atoms): 168 s on 8 vCPUs (Intel Xeon).", "rev-vdW-DF2 single point (74 atoms): 105 s on 8 vCPUs (Intel Xeon).", "vdW-DF2 relaxation (74 atoms): 392 s on 8 vCPUs (Intel Xeon).", "vdW-DF2 single point (74 atoms): 72 s on 8 vCPUs (AMD EPYC)."]}